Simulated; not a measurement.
{"formula": "TbWO4Br", "space_group": "P-1", "property": "band gap under pressure", "method": {"name": "r²SCAN, from cells of slightly less and more volume with the shape and atoms relaxed, at 0 K", "program": "our DFT code", "known_error": "In our tests of r²SCAN on nine mostly stiff crystals without moments, the gap's dE/d ln V was on average 1.0 eV from the measured one and its dE/dP 7 meV per GPa, though a soft crystal's error per GPa can be many times that; none of those tests used our PAW files with 4f in the core."}, "notes": ["The slopes leave out spin–orbit coupling, which can change them.", "The remaining notes are on the crystal's structure and ground state.", "Tb is calculated as trivalent, with its 4f electrons held in the core, so their moment and levels are left out. Its PAW file is pslibrary's, regenerated with an added f projector that was set by agreement with VASP.", "Tb's filled 4f level can really lie above the anions' bands, and narrow the gap greatly.", "The gap in r²SCAN is usually too narrow, unless a real 4f level lies inside it.", "The ground state's values with spin–orbit coupling are our DFT code's without it, plus the changes that VASP finds in r²SCAN, since our DFT code can't add it with our PAW files that hold 4f electrons in the core."], "caution": "Some of these results are doubtful; see the notes after them.", "values": {"gap_slope_with_pressure_meV_per_GPa": null, "gap_slope_with_log_volume_eV": null, "least_direct_gap_slope_with_log_volume_eV": null, "hydrostatic_bulk_modulus_GPa": 46.5}, "structure": {"cell": {"a": 6.948, "b": 7.26, "c": 10.932, "alpha": 103.37, "beta": 108.1, "gamma": 94.36}, "sites": [["Tb", "2i", 0.1207, 0.3398, 0.2342], ["Tb", "2i", 0.1611, 0.1097, 0.7321], ["W", "2i", 0.2263, 0.8157, 0.1328], ["W", "2i", 0.2686, 0.5886, 0.6256], ["O", "2i", 0.0951, 0.011, 0.1821], ["O", "2i", 0.1386, 0.6359, 0.1982], ["O", "2i", 0.1568, 0.7838, 0.7018], ["O", "2i", 0.1571, 0.7345, 0.9579], ["O", "2i", 0.1622, 0.5046, 0.4485], ["O", "2i", 0.2264, 0.4017, 0.6975], ["O", "2i", 0.4653, 0.3472, 0.3328], ["O", "2i", 0.5053, 0.1176, 0.7952], ["Br", "2i", 0.2381, -0.0051, 0.4794], ["Br", "2i", 0.3136, 0.2816, 0.0192]], "relaxed_in": "r²SCAN", "starting_structure": "a calculated one from the Materials Project"}, "ground_state": {"method": "r²SCAN", "program": "our DFT code", "energy_above_hull_meV_per_atom": 0, "band_gap_eV": 2.92, "band_gap_with_spin_orbit_eV": 2.86, "magnetic_order_without_4f_moments": "none"}, "notes_on_the_results": {"notes": ["With 2% less and more volume (steps of 0.02 in ln V), and the shape and atoms relaxed, the pressure changes by +0.87 and −1.00 GPa, which is a bulk modulus of 46.5 GPa. Each 1% of volume changes a by 0.49%, b by 0.35% and c by 0.18%, and the angles too.", "The r²SCAN gap changes by −87 meV when squeezed and by +69 meV when stretched. Those make no single slope. The squeezed side alone gives a dE/d ln V of 4.37 eV and the stretched side 3.44, and neither counts as a result.", "The least direct gap changes by −66 meV when squeezed and by +48 meV when stretched. Those make no single slope. The squeezed side alone gives a dE/d ln V of 3.30 eV and the stretched side 2.42, and neither counts as a result.", "Its elastic constants give a hydrostatic bulk modulus of 44.0 GPa instead, so the modulus and any slopes are rough."]}, "run_times": {"this_property": ["Our DFT code, r²SCAN relaxation in a fixed cell, 11 runs (28 atoms, 84 k-points): from 28 s (4 steps) to 81 s (6 steps) on 16 vCPUs, summing to 9.2 min.", "Our DFT code, r²SCAN single point with band energies, 3 runs (28 atoms, bands at 54 k-points): from 9 s (20 k-points) to 10 s (24 k-points) on 16 vCPUs (AMD EPYC), summing to 29 s.", "Together these used 2.6 vCPU-hours."]}}